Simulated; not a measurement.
{"formula": "Tl2CaCdCl6", "space_group": "P4mm", "property": "spin–orbit splittings at the band edges", "method": {"name": "r²SCAN with spin–orbit coupling", "program": "dft", "known_error": "In our tests on 11 semiconductors with no atom heavier than tellurium, r²SCAN's split-off energies were typically 5% under the measured ones (in Carrier and Wei, arXiv:cond-mat/0403409), while its gaps are usually too narrow, and its spin splittings have had only one test against measurement (Sakano et al., arXiv:1205.3005)."}, "notes": ["The bands, and so the gap, were made self-consistent with spin–orbit coupling, with no atom moved.", "Coordinates of k are in the reciprocal axes of the conventional cell.", "The remaining notes are on the crystal's structure and ground state.", "Without spin–orbit coupling, the gap in r²SCAN+rVV10 of a halide of Tl or Pb is typically about 10% too narrow.", "With spin–orbit coupling a gap in r²SCAN+rVV10 is usually too narrow, so it needn't be nearer the real one than the gap without."], "structure": {"cell": {"a": 7.385, "c": 5.277}, "sites": [["Tl", "2c", 0.5, 0, 0], ["Ca", "1a", 0, 0, 0.4279], ["Cd", "1b", 0.5, 0.5, 0.4274], ["Cl", "1a", 0, 0, 0.9228], ["Cl", "1b", 0.5, 0.5, 0.9141], ["Cl", "4d", 0.2542, 0.2542, 0.3914]], "relaxed_in": "r²SCAN+rVV10", "starting_structure": "a calculated one from the Alexandria database"}, "values": {"r²SCAN_gap_without_the_coupling_eV": 4.57, "r²SCAN_gap_with_the_coupling_eV": 4.23, "valence_top_at": "near k = (0.02, 0, 0.5)", "conduction_bottom_at": "near k = (0.02, 0, 0.5)", "valence_spin_splitting_meV": 0, "valence_spin_splitting_coefficient_α_eV_Å": "under 0.05", "conduction_spin_splitting_meV": 7, "conduction_spin_splitting_coefficient_α_eV_Å": 0.21}, "ground_state": {"method": "r²SCAN+rVV10", "program": "dft", "energy_above_hull_meV_per_atom": 54, "magnetic_order": "none"}, "notes_on_the_results": {"notes": ["Without the coupling, neither edge is a threefold level that lies clear of the other bands, so no split-off energy is given.", "Spins at the valence edge: the band's two branches lie within 1 meV of each other. Near Z they have no splitting that is linear in k, or one with a coefficient under 0.05 eV Å.", "Spins at the conduction edge: the band's two branches lie 7.4 meV apart. The edge lies 0.018 Å⁻¹ from Z, where time reversal makes them meet, and 2.1 meV lower than the band there. Near Z they part by 2αk, with a linear coefficient α of 0.21 eV Å across [0 0 1] and next to nothing along it. The spins circle round the point at right angles to k, in Rashba's pattern. Their component along any one axis makes up at most 50% of their squared length, with each direction of k weighted by its splitting squared. Rashba's pattern makes up 100% of the spins' squared length, with the same weights."]}, "run_times": {"this_property": ["r²SCAN single point, 2 runs (10 atoms): 5 s (45 k-points) and 7 s (175 k-points) on 4 vCPUs (AMD EPYC).", "r²SCAN single point with band energies, 3 runs (10 atoms, 45 k-points): from 7 s (bands at 10 k-points) to 12 s (bands at 44 k-points) on 4 vCPUs (AMD EPYC), summing to 29 s.", "r²SCAN+SOC single point with band energies (10 atoms, 45 k-points, with a search for the band edges over many further k-points): 59 s on 16 vCPUs (Intel Xeon).", "Together these used 18 vCPU-minutes."]}}